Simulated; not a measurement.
{"formula": "Sr5GeSb2", "space_group": "Pnma", "property": "Mössbauer parameters", "of": {"nucleus": "121Sb"}, "method": {"name": "r²SCAN+rVV10", "program": "dft", "known_error": "In our tests its isomer shifts missed 16 measured ones by 0.5 mm/s on average, and its quadrupole couplings missed 83 measured ones of various elements, three of them Sb's, by 10% in the median."}, "notes": ["The parameters are for atoms at rest. Velocities are for the γ ray of 37.13 keV. The coupling is eQVzz, for the ground level's tabulated quadrupole moment Q of −543 mb (Stone, IAEA, INDC(NDS)-0833, 2021).", "The isomer shift is against InSb, from the density at the nucleus by a straight line that is fitted to the measured shifts of 16 sites. In our tests that line put InSb itself at +0.47 mm/s, and not at zero. How well it ranks similar crystals hasn't been tested.", "Spin–orbit coupling is left out, which can move the gradients at and beside Sb. In our tests it moved some heavy elements' by next to nothing, and Bi's in Bi₂Se₃ by over half.", "Where the asymmetry is near 1, the signs and Vzz's axis say little.", "The remaining notes are on the crystal's structure and ground state.", "Without spin–orbit coupling, a narrow gap in r²SCAN+rVV10 of a compound of Sb, Te, Hg or Tl can be too wide as well as too narrow."], "values": {"sites": {"Sb": {"isomer_shift_mm_per_s": 1.39, "quadrupole_coupling_mm_per_s": -2.05, "Vzz_1e21_V_per_m2": 4.68, "asymmetry": 0.94, "Vzz_axis": "towards a neighbouring Sr"}}}, "structure": {"cell": {"a": 13.579, "b": 9.879, "c": 8.472}, "sites": [["Sr", "4c", 0.0002, 0.25, 0.0511], ["Sr", "4c", 0.1941, 0.25, 0.6571], ["Sr", "4c", 0.285, 0.25, 0.1794], ["Sr", "8d", 0.0838, 0.5248, 0.3306], ["Ge", "4c", 0.0064, 0.25, 0.4468], ["Sb", "8d", 0.1695, 0.0047, 0.9527]], "relaxed_in": "r²SCAN+rVV10", "starting_structure": "a calculated one from the Alexandria database"}, "ground_state": {"method": "r²SCAN+rVV10", "program": "dft", "energy_above_hull_meV_per_atom": 0, "magnetic_order": "none"}, "notes_on_the_results": {"notes": ["By Löwdin's projections, Sb's valence shell holds 1.48 s and 4.04 p electrons, of which the p orbital along the axis of Vzz holds 1.33 electrons, and the two across it 1.36 each on average. These counts move charge from anions to cations, so they compare only between sites with like neighbours, and to about 0.03 electron. In our tests an imbalance of under 0.2 electron followed the gradient poorly. In a few test crystals an s electron was worth about −19 mm/s of shift, and a p electron +1."]}, "run_times": {"this_property": ["r²SCAN+rVV10 single point with electric field gradients (32 atoms, 36 k-points): 31 s on 16 vCPUs (AMD EPYC).", "r²SCAN+rVV10 single point (32 atoms, 36 k-points): 47 s on 16 vCPUs (AMD EPYC).", "Together these used 21 vCPU-minutes."]}}